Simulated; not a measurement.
{"material": "amorphous SiO₂/largely crystalline HfO₂ with an oxide layer of 75% Ti and 25% Be", "family": "dipole layers between amorphous silica and largely crystalline hafnia", "design": {"dopant": "Ti", "codopant": "Be", "share": 25}, "added_cations_1e14_per_cm2": {"Be": 1.81, "Ti": 5.44}, "method": "Learned potentials made this structure. NEP89 quenched the two films, and PET-MAD relaxed them, and then, with every mass set to 25 u, melted the middle of the stack at 5000 K, held it at 3200 K for 4.5 ps, cooled it to 1400 K in 9 ps and then to 100 K, and relaxed it. r²SCAN at 500 eV (PAW, Γ point, dipole correction) then relaxed it for up to 12 steps, towards 0.12 eV/Å. Atoms tagged 0 stayed where the potentials put them, and those tagged 2 moved as one body. The undoped stacks' and crystalline oxides' values were calculated beforehand in the DFT code, with the same PAW files. A threshold shift is the vacuum step of a blank, which is the same stack with a layer of HfO₂, less this stack's.", "check_against_measurements": "This method missed its check: for six elements, differences between mean shifts were 0.32 V off, where 0.25 was allowed and predicting no change gives 0.44. That supports a large change's direction, and not its size. The other quantities are unchecked. No measured shift was compared for Be. Measured with Ti alone, in other stacks: about +0.25 V for 1 nm of its oxide (Maeng et al., Applied Physics Letters 96, 082905, 2010).", "limits": "There is no silicon channel, gate metal or fixed charge, and the layer was put at the interface by hand. The potentials have no explicit long-range electrostatics. PET-MAD's energies favour large dipoles more than r²SCAN's do, so it probably exaggerates differences between layers. The slab's free faces can set its gap. The melt's height is fixed by an assumed volume for each oxide, which the added thickness mostly repeats.", "note": "This is one small glass. Its step scatters from glass to glass by 0.6 to 1.2 V, depending on the layer, so only the mean of many is a prediction. A state's shares are as the DFT code divides it among the atoms, and another division would give other shares.", "zero_of_the_shifts": "The blank only adds HfO₂ to HfO₂, which should shift nothing, yet its vacuum step lies 0.26 ± 0.05 V from that of the stack with no layer, for an unknown cause. So the zero of these shifts is unsure by about that much, and those from the blank were mostly more negative than the measured ones. This layer's mean shift is negative from the blank and positive from the stack with no layer, so the calculation doesn't show which way it moves a threshold.", "threshold_shift_of_all_cells_V": {"mean": -0.066, "standard_error": 0.066, "cells": 126, "mean_from_the_stack_with_no_layer": 0.199}, "r2SCAN": {"vacuum_step_hafnia_less_silica_eV": -1.065, "slab_gap_eV": 3.385, "highest_filled_state_shares": {"O": 0.94, "Si": 0.0, "Hf": 0.05, "Ti": 0.01, "Be": 0.0}, "lowest_empty_state_shares": {"O": 0.2, "Si": 0.0, "Hf": 0.04, "Ti": 0.76, "Be": 0.0}, "threshold_shift_V": -0.287, "largest_force_left_eV_per_angstrom": 0.074, "dopants": {"Be": {"effective_coordination_number": 3.79, "oxygen_bond_angstrom": 1.622, "share_of_its_oxygens_on_Si": 0.57, "share_of_its_oxygens_on_Hf": 0.29}, "Ti": {"effective_coordination_number": 4.32, "oxygen_bond_angstrom": 1.882, "share_of_its_oxygens_on_Si": 0.08, "share_of_its_oxygens_on_Hf": 0.88}}, "Si_O_Si_bridges": 45, "oxygens_on_one_Si": 6, "O_O_bonds": 0}, "structure_from_the_learned_potentials": {"cell_angstrom": [10.5, 10.5, 29.0], "elements": "O O O O Si O O Si O Si O Si O O O O O Si Si O O Si Si Si O Si O O O Si O O O Si Si O O O Si O Si O O Si O Si O O Si O O O O O Si O O O O O O Si O Si Si O O O Si O O Si O O Hf O O O O O Hf O Hf Hf O O O Hf Hf O Hf Hf O O Hf Hf O O O O O O O O O Hf O O Hf Hf O O O O O O O Hf O O O Hf Hf Hf O Hf Hf O O O Hf O O O Hf O O O Hf O Hf O Hf O O O Ti Ti Ti O O Ti Ti Be O O O O O O O O Ti O O Be", "tags": "1110101011001110101010100111111101010000011100000000000110011100111100011122121222121121222221111111221212212122121121211121112222122112211121221111111111111111111111", "positions_angstrom": [[2.49, 6.372, 12.073], [7.531, 8.106, 9.977], [9.864, 2.342, 12.298], [5.884, 2.443, 5.756], [0.741, 1.572, 11.887], [0.564, 1.267, 5.672], [7.222, 1.989, 12.276], [8.22, 1.629, 8.557], [8.928, 6.014, 9.528], [3.858, 7.39, 11.965], [4.979, 0.571, 7.522], [3.121, 4.092, 7.939], [6.343, 8.308, 12.529], [0.264, 9.303, 9.937], [0.431, 7.9, 12.138], [8.508, 2.124, 5.517], [8.753, 9.335, 11.819], [9.2, 8.319, 6.134], [1.429, 8.427, 9.227], [8.0, 7.351, 5.528], [5.764, 0.555, 10.308], [5.835, 0.018, 8.775], [7.642, 8.14, 11.624], [1.862, 1.843, 9.034], [3.276, 1.653, 5.888], [4.242, 8.057, 9.184], [8.477, 1.95, 10.079], [3.446, 4.682, 9.441], [0.047, 5.348, 11.52], [1.041, 6.602, 11.4], [8.214, 4.207, 11.367], [1.3, 6.929, 9.842], [7.012, 6.582, 7.805], [8.985, 5.576, 11.089], [3.934, 6.487, 6.426], [2.933, 8.963, 9.537], [9.583, 1.3, 7.753], [5.411, 6.386, 5.732], [4.66, 1.943, 6.706], [0.157, 7.94, 5.484], [6.974, 6.236, 6.204], [0.544, 0.013, 12.246], [3.201, 2.128, 9.972], [8.527, 2.655, 11.511], [1.915, 0.639, 7.942], [9.534, 1.0, 6.15], [1.792, 3.168, 8.071], [2.84, 7.321, 5.567], [8.152, 7.243, 8.765], [7.395, 0.229, 8.368], [2.162, 9.77, 5.681], [4.149, 7.168, 7.868], [7.429, 4.682, 5.885], [3.195, 5.057, 6.651], [1.643, 8.293, 6.064], [5.532, 3.109, 10.524], [4.496, 7.171, 10.499], [9.048, 9.944, 5.883], [7.467, 2.858, 7.798], [8.323, 6.708, 12.013], [3.702, 3.947, 12.017], [5.828, 1.761, 11.364], [4.41, 3.12, 7.796], [1.981, 0.748, 6.297], [3.939, 3.518, 10.488], [0.784, 1.698, 10.233], [5.474, 8.989, 8.838], [1.91, 2.106, 12.804], [7.337, 3.072, 6.19], [9.196, 7.953, 7.737], [1.437, 8.235, 7.661], [10.342, 9.28, 11.532], [5.74, 3.635, 17.72], [3.971, 5.881, 19.401], [2.237, 0.49, 23.088], [0.485, 6.888, 23.512], [0.513, 5.892, 19.795], [2.241, 9.737, 21.503], [3.344, 0.569, 18.518], [5.738, 9.744, 21.5], [9.236, 0.491, 23.086], [5.738, 7.217, 21.701], [9.361, 9.694, 19.366], [5.737, 0.494, 23.084], [7.705, 5.81, 19.407], [4.031, 5.782, 16.294], [5.737, 1.967, 21.694], [9.341, 4.447, 19.381], [7.489, 8.331, 21.984], [7.488, 4.448, 23.457], [5.737, 5.743, 23.088], [0.489, 3.076, 21.986], [3.989, 4.448, 23.46], [0.504, 3.379, 19.907], [6.89, 2.007, 14.646], [4.03, 2.312, 17.96], [3.601, 8.906, 12.403], [4.007, 3.355, 19.812], [7.373, 8.729, 19.725], [3.621, 0.501, 14.498], [0.488, 4.446, 23.457], [9.238, 7.212, 21.691], [0.439, 0.326, 19.069], [7.491, 6.891, 23.51], [9.717, 5.726, 17.703], [7.488, 3.08, 21.983], [2.238, 7.209, 21.697], [0.524, 8.416, 19.93], [3.986, 8.329, 21.987], [7.925, 6.877, 17.621], [7.488, 9.698, 23.458], [0.486, 9.696, 23.454], [7.448, 3.296, 19.817], [2.238, 1.959, 21.696], [2.116, 8.344, 17.95], [4.039, 8.638, 19.828], [3.986, 6.889, 23.516], [5.838, 4.858, 19.35], [9.239, 1.962, 21.696], [8.937, 3.145, 17.76], [2.303, 3.401, 17.914], [2.187, 4.629, 19.457], [3.987, 3.08, 21.985], [3.896, 7.173, 17.863], [7.728, 5.247, 16.36], [2.1, 9.83, 19.344], [2.237, 5.74, 23.089], [5.737, 4.495, 21.502], [3.987, 1.639, 23.512], [3.989, 9.698, 23.461], [3.518, 2.547, 13.843], [7.486, 1.641, 23.509], [9.235, 9.74, 21.5], [1.983, 5.942, 17.712], [5.664, 9.788, 19.336], [9.238, 4.489, 21.499], [0.488, 1.638, 23.515], [6.682, 1.227, 16.498], [2.349, 4.491, 16.128], [5.896, 6.411, 17.802], [9.237, 5.742, 23.083], [7.511, 8.461, 16.3], [0.488, 8.326, 21.983], [2.24, 4.488, 21.504], [6.303, 6.291, 14.718], [3.433, 2.707, 15.936], [5.817, 5.128, 15.826], [9.236, 4.099, 16.2], [7.26, 2.041, 18.215], [8.575, 2.922, 14.973], [5.607, 3.505, 14.676], [6.206, 9.532, 15.931], [4.649, 10.012, 13.534], [5.706, 7.355, 13.753], [5.696, 1.274, 18.957], [9.531, 8.199, 17.976], [5.075, 8.585, 14.772], [2.858, 4.496, 14.19], [4.825, 1.414, 12.572], [5.173, 9.052, 17.501], [8.149, 0.613, 18.699], [0.421, 4.389, 15.682], [0.566, 7.104, 18.436], [4.574, 6.44, 13.04], [6.424, 0.078, 14.266], [3.441, 5.223, 12.946]]}, "structure_after_r2SCAN": {"cell_angstrom": [10.5, 10.5, 29.0], "elements": "O O O O Si O O Si O Si O Si O O O O O Si Si O O Si Si Si O Si O O O Si O O O Si Si O O O Si O Si O O Si O Si O O Si O O O O O Si O O O O O O Si O Si Si O O O Si O O Si O O Hf O O O O O Hf O Hf Hf O O O Hf Hf O Hf Hf O O Hf Hf O O O O O O O O O Hf O O Hf Hf O O O O O O O Hf O O O Hf Hf Hf O Hf Hf O O O Hf O O O Hf O O O Hf O Hf O Hf O O O Ti Ti Ti O O Ti Ti Be O O O O O O O O Ti O O Be", "tags": "1110101011001110101010100111111101010000011100000000000110011100111100011122121222121121222221111111221212212122121121211121112222122112211121221111111111111111111111", "positions_angstrom": [[2.493, 6.318, 12.06], [7.531, 8.094, 9.983], [9.87, 2.33, 12.297], [5.884, 2.443, 5.756], [0.741, 1.55, 11.888], [0.564, 1.267, 5.672], [7.232, 1.959, 12.27], [8.22, 1.629, 8.557], [8.93, 6.008, 9.52], [3.868, 7.322, 11.959], [4.979, 0.571, 7.522], [3.121, 4.092, 7.939], [6.342, 8.238, 12.531], [0.258, 9.271, 9.933], [0.442, 7.869, 12.124], [8.508, 2.124, 5.517], [8.754, 9.298, 11.834], [9.2, 8.319, 6.134], [1.436, 8.408, 9.228], [8.0, 7.351, 5.528], [5.768, 0.54, 10.311], [5.835, 0.018, 8.775], [7.646, 8.104, 11.629], [1.862, 1.843, 9.034], [3.276, 1.653, 5.888], [4.249, 8.047, 9.191], [8.49, 1.94, 10.076], [3.449, 4.664, 9.446], [0.053, 5.318, 11.498], [1.05, 6.571, 11.385], [8.213, 4.186, 11.362], [1.316, 6.904, 9.83], [7.012, 6.582, 7.805], [8.991, 5.552, 11.076], [3.934, 6.487, 6.426], [2.935, 8.947, 9.552], [9.583, 1.3, 7.753], [5.411, 6.386, 5.732], [4.66, 1.943, 6.706], [0.157, 7.94, 5.484], [6.974, 6.236, 6.204], [0.535, -0.009, 12.24], [3.209, 2.108, 9.96], [8.532, 2.637, 11.512], [1.915, 0.639, 7.942], [9.534, 1.0, 6.15], [1.792, 3.168, 8.071], [2.84, 7.321, 5.567], [8.152, 7.243, 8.765], [7.395, 0.229, 8.368], [2.162, 9.77, 5.681], [4.149, 7.168, 7.868], [7.429, 4.682, 5.885], [3.195, 5.057, 6.651], [1.643, 8.293, 6.064], [5.534, 3.084, 10.529], [4.509, 7.138, 10.489], [9.048, 9.944, 5.883], [7.467, 2.858, 7.798], [8.337, 6.678, 12.009], [3.706, 3.901, 12.017], [5.835, 1.738, 11.369], [4.41, 3.12, 7.796], [1.981, 0.748, 6.297], [3.943, 3.493, 10.484], [0.79, 1.695, 10.236], [5.472, 8.989, 8.841], [1.92, 2.065, 12.804], [7.337, 3.072, 6.19], [9.196, 7.953, 7.737], [1.437, 8.235, 7.661], [10.34, 9.251, 11.529], [5.77, 3.5, 17.717], [4.003, 5.734, 19.396], [2.274, 0.327, 23.083], [0.522, 6.725, 23.508], [0.545, 5.74, 19.808], [2.278, 9.573, 21.499], [3.341, 0.436, 18.477], [5.775, 9.581, 21.496], [9.273, 0.328, 23.081], [5.775, 7.054, 21.696], [9.396, 9.543, 19.361], [5.774, 0.33, 23.08], [7.73, 5.63, 19.402], [4.065, 5.664, 16.304], [5.774, 1.804, 21.69], [9.373, 4.285, 19.375], [7.525, 8.167, 21.979], [7.525, 4.285, 23.452], [5.774, 5.58, 23.084], [0.526, 2.913, 21.981], [4.026, 4.284, 23.456], [0.534, 3.225, 19.897], [6.89, 1.888, 14.648], [4.055, 2.17, 17.944], [3.612, 8.835, 12.406], [4.036, 3.198, 19.804], [7.409, 8.533, 19.721], [3.651, 0.426, 14.497], [0.524, 4.283, 23.453], [9.275, 7.049, 21.687], [0.464, 0.171, 19.084], [7.528, 6.727, 23.506], [9.743, 5.583, 17.722], [7.525, 2.917, 21.979], [2.274, 7.046, 21.693], [0.555, 8.26, 19.925], [4.023, 8.165, 21.983], [7.953, 6.739, 17.641], [7.525, 9.535, 23.454], [0.523, 9.532, 23.45], [7.482, 3.113, 19.816], [2.274, 1.796, 21.692], [2.148, 8.198, 17.951], [4.089, 8.498, 19.812], [4.022, 6.726, 23.511], [5.858, 4.709, 19.35], [9.276, 1.799, 21.692], [8.934, 3.003, 17.746], [2.336, 3.267, 17.912], [2.221, 4.482, 19.457], [4.024, 2.916, 21.981], [3.932, 7.042, 17.873], [7.75, 5.124, 16.358], [2.136, 9.68, 19.333], [2.274, 5.576, 23.085], [5.774, 4.332, 21.498], [4.024, 1.476, 23.507], [4.026, 9.534, 23.456], [3.538, 2.487, 13.845], [7.523, 1.478, 23.505], [9.272, 9.576, 21.496], [2.014, 5.799, 17.723], [5.728, 9.636, 19.337], [9.275, 4.326, 21.495], [0.524, 1.474, 23.511], [6.654, 1.111, 16.49], [2.368, 4.381, 16.143], [5.926, 6.278, 17.814], [9.274, 5.579, 23.079], [7.515, 8.304, 16.279], [0.525, 8.162, 21.978], [2.277, 4.325, 21.5], [6.31, 6.187, 14.699], [3.455, 2.61, 15.924], [5.844, 5.021, 15.82], [9.243, 3.956, 16.192], [7.269, 1.889, 18.224], [8.579, 2.776, 14.974], [5.626, 3.395, 14.654], [6.23, 9.398, 15.925], [4.668, 9.928, 13.538], [5.711, 7.269, 13.75], [5.704, 1.122, 18.962], [9.56, 8.057, 17.973], [5.076, 8.48, 14.769], [2.865, 4.437, 14.199], [4.851, 1.364, 12.583], [5.212, 8.931, 17.5], [8.128, 0.418, 18.676], [0.437, 4.244, 15.711], [0.589, 6.949, 18.443], [4.584, 6.364, 13.028], [6.457, -0.048, 14.245], [3.441, 5.16, 12.952]]}, "run_times": ["melt and quench of 2 cells with the learned potential PET-MAD, 64 runs (166 atoms): 2,324 to 5,666 s each on 4 vCPUs (AMD EPYC, Intel Xeon).", "r²SCAN relaxation, 128 runs (166 atoms): 115 to 806 s each on 16 vCPUs (AMD EPYC, Intel Xeon).", "HSE06 single point, 4 runs (166 atoms): 637 to 804 s each on 16 vCPUs (AMD EPYC, Intel Xeon)."]}